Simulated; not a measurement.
{"material": "amorphous Si₇₉Ba₂₁ oxynitride with 61% N", "family": "silicate glasses and oxynitrides", "design": {"base": "Si", "second": "Ba", "second_percent": 21, "third": null, "third_percent": 0, "fourth": null, "fourth_percent": 0, "nitrogen": 61}, "nominal_atomic_percent": {"Ba": 8.85, "N": 35.28, "O": 22.56, "Si": 33.31}, "method": "One cell of this glass, which learned potentials quenched from the melt and DFT then relaxed. One cell's values scatter about the glass's. Springs kept the hot anions from pairing. So fast a quench leaves more disorder than a real glass has, and the composition may really crystallise or unmix. VASP then calculated the cells in r²SCAN+rVV10 at one k-point, without spin. A cell counts as relaxed if no force is over 0.15 eV/Å. A learned potential proposes how the ions follow a strain or a field, and directions in which it slides are pinned. That can leave one cell's modulus a fifth too high. The moduli are Voigt's averages, an upper bound. Neighbours are counted within 1.32 times the cation's usual distance to its three nearest anions, and their means are over the cations. The mean bond length averages each kind of bond's median. The formation energy is from the elements' crystals and molecules, whose runs had their own cutoff and k-meshes, with no correction. The electrons' responses are plain r²SCAN's. The spectrum is of independent electrons on a finer mesh, with the empty bands raised by HSE06's shift. Tauc's line is fitted where α is 30,000 to 200,000 per cm, and no gap is given where it ends well below the cells' lowest transitions. The index is at 633 nm, from ε∞ in a finite field, with that spectrum's dispersion.", "check_against_measurements": {"summary": "Against measurements on dense films and bulk glasses of oxides and oxynitrides, this method's mean error, and its root-mean-square error in a change, were: density 1% low and 5% (45 cases); Young's modulus 18% low and 21% (29 cases); index 1% high and 3% (34 cases); dielectric constant κ 3% low and 37% (76 cases); Tauc gap 13% low and 23% (31 cases, and 1 with no value). Over amorphous materials of all sorts, they were 1% high and 2% for 50 bond lengths, and 1% high and 13% for 53 coordination numbers. No formation energy or thermal conductivity was compared.", "properties": {"density": {"bar": "met", "least_change_taken_as_resolved": "12%"}, "Young's modulus": {"bar": "missed, with an error in a change of 21% (23% among films), against a bar of 11% and 64% for predicting no change", "least_change_taken_as_resolved": "26%"}, "refractive index": {"bar": "missed, with an error in a change of 4.1% among films, against a bar of 3.5% and 19% for predicting no change", "least_change_taken_as_resolved": "7%"}, "dielectric constant κ": {"bar": "missed, with an error in a change of 37% (45% among films), against a bar of 15% and 90% for predicting no change", "least_change_taken_as_resolved": "45%"}, "Tauc gap": {"bar": "missed, with an error in a change of 23%, against a bar of 9% and 39% for predicting no change", "least_change_taken_as_resolved": "26%"}, "mean bond length": {"bar": "missed, with an error in a change of 2.7% among films, against a bar of 2% and 22% for predicting no change", "least_change_taken_as_resolved": "4%"}, "mean coordination number": {"bar": "missed, with an error in a change of 13% (15% among films), against a bar of 10% and 69% for predicting no change", "least_change_taken_as_resolved": "17%"}}}, "atoms_in_the_cell": {"Ba": 9, "N": 36, "O": 23, "Si": 34}, "density_g_per_cm3": 3.527, "youngs_modulus_gpa": 109.871, "mean_coordination": 4.581, "mean_bond_length_angstrom": 2.063, "formation_energy_ev_per_atom": -1.858, "static_dielectric_constant": 10.066, "refractive_index": 1.837, "tauc_gap_ev": 4.825, "bulk_modulus_gpa": 75.971, "shear_modulus_gpa": 43.636, "electronic_dielectric_constant": 3.288, "hse06_gap_between_levels_at_gamma_ev": 4.15, "failures": [], "structure_from_the_learned_potential": {"cubic_cell_side_angstrom": 11.294, "positions_angstrom": {"Ba": [[11.087, 4.558, 0.528], [3.595, 2.057, 5.501], [7.681, 5.53, 8.213], [4.708, 4.96, 2.87], [7.906, 10.078, 7.273], [1.167, 5.524, 4.57], [4.878, 1.168, 10.119], [0.608, 10.654, 5.486], [9.028, 8.171, 2.574]], "N": [[10.727, 8.275, 10.57], [9.321, 4.065, 3.68], [8.59, 1.761, 5.236], [2.722, 0.118, 0.751], [4.439, 1.662, 2.339], [6.981, 2.665, 3.117], [0.413, 10.663, 0.164], [8.14, 10.062, 0.244], [1.14, 9.372, 9.088], [9.888, 6.885, 8.284], [2.664, 8.725, 11.098], [8.848, 6.041, 10.803], [7.462, 0.595, 9.188], [10.301, 3.76, 5.945], [6.744, 1.533, 0.635], [2.918, 7.033, 2.73], [0.843, 2.153, 1.333], [9.502, 6.512, 5.337], [1.464, 6.721, 9.08], [0.89, 1.468, 9.794], [0.525, 4.417, 8.314], [9.421, 1.314, 10.953], [1.493, 9.086, 2.195], [2.338, 0.138, 7.484], [0.541, 6.919, 6.711], [9.962, 10.857, 9.272], [2.9, 2.811, 8.163], [5.168, 9.69, 5.519], [9.761, 2.358, 8.467], [4.669, 7.158, 5.65], [7.226, 5.199, 1.832], [6.646, 8.538, 3.792], [4.141, 10.044, 2.827], [6.53, 0.134, 3.391], [2.872, 8.621, 7.225], [2.817, 5.642, 7.134]], "O": [[2.625, 8.915, 4.696], [7.753, 3.206, 10.118], [8.915, 3.238, 1.273], [7.145, 7.769, 6.573], [6.014, 5.59, 10.539], [7.018, 7.581, 0.714], [5.572, 9.34, 10.823], [7.67, 4.388, 5.73], [1.93, 3.299, 3.663], [4.653, 4.45, 5.494], [11.086, 1.757, 3.941], [5.227, 5.559, 7.974], [7.234, 2.864, 7.694], [1.278, 6.749, 0.353], [0.604, 1.959, 7.071], [3.892, 10.057, 9.165], [2.126, 0.682, 3.372], [3.418, 4.873, 9.725], [4.359, 7.396, 9.582], [6.208, 1.891, 5.561], [7.935, 8.263, 9.612], [10.052, 9.054, 6.226], [0.092, 6.644, 2.569]], "Si": [[0.111, 6.092, 8.229], [1.852, 9.916, 0.742], [6.078, 1.476, 2.145], [10.195, 7.489, 6.521], [8.079, 2.136, 8.898], [2.049, 7.169, 7.511], [6.162, 8.099, 5.366], [4.129, 8.853, 10.257], [2.433, 4.408, 8.397], [3.444, 0.335, 2.316], [7.143, 8.875, 11.01], [7.351, 5.99, 0.343], [7.442, 2.818, 6.113], [1.246, 7.85, 10.325], [2.964, 8.724, 3.07], [7.174, 1.409, 4.259], [1.2, 2.054, 2.958], [9.931, 2.687, 4.598], [9.182, 4.938, 5.177], [8.034, 3.893, 2.495], [10.475, 1.226, 9.593], [8.548, 11.192, 10.395], [1.785, 1.549, 8.223], [11.121, 9.877, 10.031], [9.384, 7.403, 9.933], [4.726, 5.831, 9.544], [10.892, 3.189, 7.454], [5.656, 9.947, 3.782], [3.819, 8.672, 5.816], [1.413, 7.302, 1.904], [2.483, 9.974, 8.269], [8.139, 2.31, 0.188], [1.185, 0.945, 0.228], [4.409, 5.67, 6.488]]}}, "structure_relaxed_by_dft": {"cubic_cell_side_angstrom": 11.298, "positions_angstrom": {"Ba": [[11.135, 4.501, 0.416], [3.593, 2.129, 5.438], [7.697, 5.49, 8.205], [5.056, 5.6, 3.148], [7.913, 10.104, 7.225], [1.199, 5.51, 4.559], [4.857, 1.166, 10.151], [0.615, 10.68, 5.514], [8.99, 7.964, 2.624]], "N": [[10.721, 8.275, 10.53], [9.369, 4.018, 3.67], [8.583, 1.732, 5.247], [2.7, 0.118, 0.761], [4.45, 1.627, 2.369], [7.037, 2.634, 3.089], [0.404, 10.665, 0.136], [8.152, 10.063, 0.23], [1.153, 9.381, 9.096], [9.871, 6.914, 8.245], [2.645, 8.725, 11.121], [8.86, 6.037, 10.744], [7.443, 0.58, 9.175], [10.314, 3.731, 5.941], [6.736, 1.542, 0.617], [2.888, 7.068, 2.745], [0.813, 2.133, 1.348], [9.513, 6.491, 5.3], [1.451, 6.723, 9.07], [0.882, 1.49, 9.803], [0.496, 4.431, 8.321], [9.407, 1.301, 10.925], [1.447, 9.095, 2.213], [2.38, 0.16, 7.515], [0.539, 6.945, 6.689], [9.965, 10.856, 9.232], [2.896, 2.849, 8.18], [5.189, 9.684, 5.516], [9.745, 2.349, 8.449], [4.654, 7.159, 5.679], [7.378, 5.264, 1.862], [6.531, 8.429, 3.746], [4.117, 10.038, 2.827], [6.559, 0.085, 3.383], [2.884, 8.634, 7.248], [2.817, 5.65, 7.145]], "O": [[2.619, 8.938, 4.723], [7.745, 3.193, 10.092], [8.932, 3.241, 1.225], [7.175, 7.767, 6.548], [6.03, 5.548, 10.576], [7.014, 7.564, 0.689], [5.558, 9.363, 10.898], [7.68, 4.381, 5.694], [1.815, 3.242, 3.749], [4.734, 4.467, 5.557], [11.044, 1.653, 3.945], [5.239, 5.587, 8.019], [7.219, 2.859, 7.666], [1.245, 6.762, 0.354], [0.609, 1.953, 7.088], [3.901, 10.047, 9.201], [2.111, 0.655, 3.372], [3.408, 4.904, 9.75], [4.395, 7.406, 9.642], [6.19, 1.877, 5.523], [7.911, 8.275, 9.599], [10.044, 9.054, 6.154], [0.084, 6.602, 2.568]], "Si": [[0.09, 6.111, 8.206], [1.825, 9.921, 0.754], [6.082, 1.483, 2.129], [10.191, 7.488, 6.481], [8.058, 2.12, 8.87], [2.041, 7.184, 7.5], [6.145, 8.104, 5.383], [4.124, 8.858, 10.314], [2.417, 4.44, 8.418], [3.439, 0.328, 2.32], [7.139, 8.885, 11.015], [7.391, 5.978, 0.321], [7.422, 2.809, 6.083], [1.237, 7.855, 10.318], [2.919, 8.755, 3.086], [7.187, 1.377, 4.238], [1.148, 2.004, 2.976], [9.936, 2.64, 4.607], [9.215, 4.906, 5.16], [8.093, 3.874, 2.483], [10.472, 1.223, 9.575], [8.543, 11.175, 10.365], [1.8, 1.571, 8.236], [11.115, 9.88, 10.009], [9.373, 7.423, 9.9], [4.738, 5.837, 9.591], [10.889, 3.182, 7.46], [5.638, 9.924, 3.753], [3.82, 8.693, 5.837], [1.389, 7.305, 1.909], [2.5, 9.991, 8.291], [8.137, 2.3, 0.165], [1.165, 0.942, 0.228], [4.417, 5.678, 6.545]]}}, "run_times": ["melt and quench on the learned potential PET-MAD-S 1.6 (with VASP's single points, to correct its pressure), 6 runs (102 atoms): 3,739 to 6,638 s each on 4 vCPUs (AMD EPYC, Intel Xeon).", "r²SCAN+rVV10 relaxation in VASP, 6 runs (102 atoms): 322 to 3,564 s each on 16 vCPUs (AMD EPYC).", "r²SCAN response to a field in VASP, 4 runs (102 atoms): 1,332 to 1,877 s each on 16 vCPUs (AMD EPYC).", "r²SCAN+rVV10 force constants in VASP, 4 runs (102 atoms): 501 to 734 s each on 16 vCPUs (AMD EPYC).", "r²SCAN+rVV10 elastic constants in VASP, 6 runs (102 atoms): 734 to 1,350 s each on 16 vCPUs (AMD EPYC, Intel Xeon).", "HSE06 levels in VASP, 4 runs (102 atoms): 183 to 223 s each on 16 vCPUs (AMD EPYC).", "r²SCAN optical spectrum in VASP, 4 runs (102 atoms): 653 to 937 s each on 16 vCPUs (AMD EPYC)."]}